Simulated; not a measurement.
{"formula": "Y2Ge9", "space_group": "Pmmn", "property": "relaxed structure and formation energy", "method": {"name": "r²SCAN", "program": "dft", "known_error": "On alloys and other crystals with few anions or none in our tests, it missed measured formation enthalpies by 0.05 eV per atom and volumes by 1.5% on average. Its competing phases and elements may have used any of our builds. Put on one zero, their energies agreed within 0.13 meV per atom in nine of ten, but about one magnetic run in fifty ended in another state."}, "notes": ["A learned potential took the relaxation's first steps, and DFT finished it. No distortion of lower symmetry was looked for, except any that an order of spins or orbitals brings, so the crystal may be unstable against one.", "The hull is built from a list of measured and predicted phases of these elements, in the same method. Most of those were relaxed by a learned potential and then loosely by DFT, which in a few left the potential's cell as it was.", "In our tests the cohesive energies of 22 transition metals missed by 0.4 eV per atom on average, and a compound carries its elements' errors in proportion.", "The states at the Fermi level are averaged over about 0.1 eV.", "A label such as Y1 counts that element's sites, in the structure's order.", "The formation energy is relative to hcp Y (ferromagnetic in r²SCAN, unlike the real metal; the moments lower that metal by about 40 meV per Y atom) and diamond Ge.", "Our list of phases has no other structure of this formula, so none was compared."], "values": {"formation_energy_eV_per_atom": -0.26, "energy_above_hull_meV_per_atom": 115, "cohesive_energy_eV_per_atom": 4.18, "band_gap_eV": 0.0, "states_at_fermi_level_per_eV_per_atom": 0.28, "unenhanced_sommerfeld_coefficient_mJ_per_K2_per_mol_of_atoms": 0.67, "density_g_per_cm3": 6.05, "volume_Å3_per_atom": 20.74, "magnetic_order": "none", "dimensions_of_bonding": 3, "is_polar": false, "nearest_neighbours_Å": {"Ge–Ge": 2.48, "Y–Ge": 2.93}, "neighbours": {"Y1": "13 Ge at 2.97 to 3.28 Å", "Y2": "13 Ge at 2.93 to 3.50 Å", "Ge1": "8 Ge (4 at 2.82 and 4 at 2.96 Å) and 2 Y at 2.93 and 2.97 Å", "Ge2": "5 Ge (1 at 2.52, 2 at 2.54 and 2 at 2.96 Å) and 3 Y (2 at 3.15 and 1 at 3.27 Å)", "Ge3": "5 Ge (1 at 2.52, 2 at 2.59 and 2 at 2.82 Å) and 3 Y (2 at 3.07 and 1 at 3.28 Å) [1 more Ge at 3.20 Å]", "Ge4": "3 Ge (1 at 2.48 and 2 at 2.51 Å) and 3 Y (2 at 3.14 and 1 at 3.39 Å) [1 more Ge at 3.23 Å]", "Ge5": "4 Ge (1 at 2.48, 2 at 2.54 and 1 at 2.79 Å) and 3 Y (2 at 3.18 and 1 at 3.50 Å)"}, "shortest_distances_of_other_pairs_Å": {"Y–Y": 3.93}, "lowest_mixture_of_other_formulas": [{"formula": "Ge", "share_of_atoms": 0.515}, {"formula": "Y3Ge5", "space_group": "Fdd2", "share_of_atoms": 0.485, "formation_energy_eV_per_atom": -0.774, "structure_is_from": "the Materials Project"}], "energy_above_that_mixture_meV_per_atom": 115}, "structure": {"origin_choice": 2, "cell": {"a": 3.935, "b": 9.447, "c": 12.276}, "sites": [["Y", "2a", 0.25, 0.25, 0.1112], ["Y", "2a", 0.25, 0.25, 0.6307], ["Ge", "2a", 0.25, 0.25, 0.8694], ["Ge", "4e", 0.25, 0.5575, 0.2335], ["Ge", "4e", 0.25, 0.5807, 0.0294], ["Ge", "4e", 0.25, 0.5788, 0.5192], ["Ge", "4e", 0.25, 0.6021, 0.72]], "relaxed_in": "r²SCAN", "before_relaxation": {"source": "a guess, made by putting other elements into another crystal's structure, and relaxing or resizing it with learned potentials", "space_group": "Pmmn", "origin_choice": 2, "cell": {"a": 3.935, "b": 9.457, "c": 12.258}, "sites": [["Y", "2a", 0.25, 0.25, 0.1091], ["Y", "2a", 0.25, 0.25, 0.6333], ["Ge", "2a", 0.25, 0.25, 0.8694], ["Ge", "4e", 0.25, 0.5577, 0.2349], ["Ge", "4e", 0.25, 0.5842, 0.0306], ["Ge", "4e", 0.25, 0.5836, 0.5187], ["Ge", "4e", 0.25, 0.6056, 0.72]]}}, "notes_on_the_results": {"notes": ["The relaxed crystal is itself among the listed phases, one built by analogy with a form of Nd₂Ge₉.", "No moments survive from a start with parallel spins."]}, "run_times": {"relaxation_and_ground_state": ["The learned potential PET-MAD, first guess at the structure, which DFT may not use (22 atoms): 18 s on 4 vCPUs (AMD EPYC).", "r²SCAN single point, 2 runs (22 atoms): 22 s (72 k-points, light settings) and 27 s (20 k-points, spin-polarised) on 4 vCPUs (AMD EPYC).", "r²SCAN single point, 2 runs (22 atoms): 13 s (72 k-points, spin-polarised, light settings) and 17 s (192 k-points) on 16 vCPUs (AMD EPYC).", "r²SCAN relaxation (22 atoms, 84 k-points, 6 steps): 20 s on 16 vCPUs (AMD EPYC).", "r²SCAN single point with band energies (22 atoms, 120 k-points, bands at 117 k-points): 30 s on 16 vCPUs (AMD EPYC).", "Together these used 26 vCPU-minutes."]}}